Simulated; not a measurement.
{"formula": "Rb2CuCl4", "space_group": "Cmce", "property": "the elastic constants, and the bulk, shear and Young's moduli", "method": {"name": "small strains, starting from the crystal as relaxed in RPBE", "program": "our DFT code", "run_in": "RPBE", "as_run": ["Our DFT code strained the relaxed crystal, in RPBE."], "in_general": "The cell is strained slightly along each independent direction, its atoms are relaxed, and the elastic constants are read from the stresses, in the ground state's own method and magnetic order. The moduli are Hill's means for a dense polycrystal at 0 K. They say how a perfect crystal gives at first, and nothing of when it yields or breaks. Our DFT code, VASP or ABINIT gives the forces and stresses, and our own scripts fit the constants to them. Outside our DFT code they also relax the atoms, and they correct VASP's stress for its cutoff."}, "notes": ["Our DFT code strained the relaxed crystal, in RPBE."], "caution": "Some of these results are doubtful; see the notes after them.", "structure": {"cell": {"a": 16.054, "b": 7.719, "c": 7.719}, "sites": [["Rb", "8d", 0.3635, 0, 0], ["Cu", "4a", 0, 0, 0], ["Cl", "8d", 0.1498, 0, 0], ["Cl", "8f", 0, 0.2099, 0.2099]], "relaxed_in": "RPBE", "starting_structure": "a measured one from the Crystallography Open Database"}, "values": {"bulk_modulus_in_GPa": null, "shear_modulus_in_GPa": null, "Young's_modulus_in_GPa": null}, "notes_on_the_results": {"notes": ["Stiffness: a strain of about 1% moves atoms by up to 0.24 Å, too far for the stresses to be taken as linear in it, so there are no reliable elastic constants. The crystal is very soft along that motion, or unstable. Atoms of the site Cl1 move furthest, one of them roughly along c, under the strain ε₃ = +1%, ε₆ = −1.5% (x along a and y in the plane of a and b).", "A linear fit to the stresses all the same gives, in GPa, C₁₁ = 25.0, C₁₂ = 6.8, C₁₃ = 7.9, C₂₂ = 5.6, C₂₃ = 4.9, C₃₃ = 6.7, C₄₄ = 7.0, C₅₅ = 4.1, C₆₆ = 3.9 (atoms relaxed under strains of about 1%, x along a and y in the plane of a and b). Hill's mean of those gives a bulk modulus of 6.9 GPa and a shear modulus of 3.0 GPa. These numbers may be far off, and don't count as results."]}, "run_times": {"this_calculation": ["Our DFT code, RPBE relaxation in a fixed cell for the elastic constants, 7 runs (14 atoms, 144 k-points, spin-polarised): from 12 s (1 step) to 95 s (7 steps) on 16 vCPUs (AMD EPYC), summing to 6.4 min."]}}